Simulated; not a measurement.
{"formula": "YMnGe", "space_group": "P4/nmm", "property": "Bader charges", "method": {"name": "r²SCAN, with Bader's analysis of the density", "program": "our DFT code", "known_error": "In our tests on over 100 crystals, our DFT code's and VASP's mean charges of an element differed by 0.01 e in the median, and by about 0.3 e at most, in perchlorates, where our DFT code's match a calculation with all the electrons."}, "notes": ["A Bader charge is not an oxidation state: in a salt it's usually smaller, and in an alloy it also counts how the atoms share the space.", "Our own script averages the atoms' charges, and gives any maximum of the density on a bond between two like atoms of a non-metal or metalloid to those atoms.", "Electrons between the atoms, as in an electride, count as an atom's unless the density has a maximum there.", "The remaining notes are on the crystal's structure and ground state.", "r²SCAN can give a metal moments that are too large, or that the real one lacks, and can choose the wrong order.", "r²SCAN's large moments on Mn made several metals' volumes over 5% too large in our tests."], "structure": {"origin_choice": 2, "cell": {"a": 4.075, "c": 7.236}, "sites": [["Y", "2c", 0.25, 0.25, 0.3481], ["Mn", "2a", 0.75, 0.25, 0], ["Ge", "2c", 0.25, 0.25, 0.7725]], "relaxed_in": "r²SCAN", "starting_structure": "a calculated one from the Alexandria database"}, "values": {"mean_charges_e": {"Y": 1.5, "Mn": 0.34, "Ge": -1.84}, "mean_basin_volumes_Å3": {"Y": 17.5, "Mn": 14.7, "Ge": 27.9}}, "ground_state": {"method": "r²SCAN", "program": "our DFT code", "energy_above_hull_meV_per_atom": 0, "magnetic_order": "antiferromagnetic"}, "run_times": {"this_property": ["Our DFT code, r²SCAN single point with Bader charges (6 atoms, 720 k-points, spin-polarised): 32 s on 4 vCPUs (AMD EPYC)."]}}